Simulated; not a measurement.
{"subject": "A step of wet etching: the Ge–O bond of GeCl(OH)₂–OGeH₃, attacked in water by H₂O₂, keeping its O–O bond, with 3 further water molecules", "context": "The cluster is a free molecule that stands for one site of GeO₂, with no lattice to hold it. The etchant is met in peroxide baths. Clusters and etchants are crossed systematically, so this needn't be a workable etch, and one step's rate isn't a film's etch rate.", "cluster_smiles": "[OH][Ge:1]([OH])([Cl])[O:2][GeH3]", "etchant_smiles": "[OH:3]O", "numbered_atoms": "1 is the centre, 2 leaves it, and 3 or an atom like it attacks. Protons on N, O, S and halogens are free to move, so the names are of the starting forms.", "total_charge": 0, "method": {"search": "A learned potential (OrbMol-v2), with a correction for the solvent that we fitted to DFT, searched at random for the complexes, intermediates and saddles, with protons passing directly or by way of the other molecules. It kept only paths on which the named etchant breaks the named bond, though a water may bind the centre too, and which leave the cluster's other bonds whole. So an attack by another of the molecules, on another bond or on a capping group may be faster. Most of that search ran on a quicker network that we taught to copy the potential, which then refined the lowest. All structures are closed shells, so no path by way of radicals, or of the solid's own electrons and holes, was searched.", "structures_and_vibrations": "B3LYP-D4 in PySCF, in a C-PCM continuum of water with SMD's radii (but at least 2 Å for metals), then converged the lowest candidates, followed each saddle downhill to both its ends by relaxations in short steps, and gave the vibrations, by differences of its forces. Its basis is def2-SVP on H to F, and def2-TZVP on heavier atoms without the main groups' f functions, with diffuse functions on N, chalcogens and halogens. Every structure, vibration and energy here is from DFT or beyond. ", "energies": "Final energies are single points by PySCF, in the def2-TZVPD basis with density fitting, in SMD's continuum of water at 25 °C, with SMD18's radii for Br and I and at least 2 Å for each metal. Elements past Kr have def2's scalar-relativistic core potentials, and there is no other relativity, no spin–orbit coupling and no counterpoise correction. The second continuum is C-PCM, with 1.2 times the van der Waals radii (1.32 Å for H, and at least 2.4 Å for metals) and no surface tensions. The values in a vacuum are on the same structures. There most ions with two or more negative charges don't bind their last electrons, which only the basis holds in. CCSD(T) is a composite estimate of its basis limit in a vacuum, with ωB97M-V's solvation energy added: Hartree–Fock in quadruple zeta, MP2's correlation extrapolated from triple and quadruple zeta (both by PySCF), and Psi4's DLPNO-CCSD(T) less its local MP2 in triple zeta, with its normal cut-offs, but for a tight one on pairs and looser ones on triples. The bases are jun-cc-pV(n+d)Z for H, B to F and Al to Cl, cc-pwCVnZ for the d block, and aug-cc-pwCVnZ less its highest diffuse shell for the heavier p block, with core potentials from Cu on. The d block's outer cores and the heavier p block's d shells are correlated, and other cores are frozen. On 14 small reactions of ours, the local approximation was 0.014 eV (0.6% of their mean size) from canonical CCSD(T) on average, and at most 0.04 eV (3%), and bound every complex a little too weakly.", "charges_and_bond_orders": "Charges, Wiberg's bond orders (both in intrinsic atomic orbitals) and frontier levels are ωB97M-V's in SMD. Atoms are numbered by their lines in that point's own structure, and angles are in degrees.", "free_energies": "A free energy adds to each method's energy the zero-point and thermal terms of a rigid rotor and harmonic oscillator, with Grimme's free-rotor entropy for soft modes, at 1 mol/L. Each state is the lowest arrangement that was found for it, with no symmetry number or entropy of conformers, so values are for one bond. Changes of conformer and of hydrogen bonds, the moves of protons away from an intermediate's centre or within the reactants' and products' complexes, and a metal's uptake of water are all taken to be fast.", "barriers_and_rates": "The barrier is the largest rise in free energy along the path, from the separate reactants, their complex, or any intermediate that is reached before that rise's top. B3LYP-D4, with estimated thermal terms, judges which minima off the path are so reached. But where such a minimum seemed deep enough to raise the barrier, and its way in lay within about 30 kJ/mol of that top, ωB97M-V at 25 °C settles it for all methods. Every method's barrier is along the path that is lowest by ωB97M-V, which needn't be its own lowest. Rates are Eyring's, with no tunnelling or recrossing. The continuum is that of pure water at 25 °C at every temperature, which is a rough stand-in for a hot or concentrated bath, and its own entropy is counted in the energy. Bringing molecules together costs a gas's entropy here, so a barrier from the separate reactants probably grows too fast with temperature, by roughly 15 kJ/mol in 100 K, and these rates give no reliable activation energy."}, "known_errors": "These calculations missed their check against measurements, in every method. On 31 measured rates of molecules in water, ωB97M-V's barriers are 13 kJ/mol (17%) off on average, which is over a hundredfold in rate. It orders 49 of 53 clearly different pairs of molecules' rates rightly, but its differences are about as far off as the measured ones are large. Against 19 etch rates of Si, Ge and their compounds, each taken as one site's barrier, it's 27 kJ/mol (30%) off, and orders only 16 of 21 clear pairs rightly, so it doesn't predict selectivities. Its 22 activation energies are 30 kJ/mol (51%) too low on average. No molecule tested an oxidation, fluoride's attack on Si, or any bond of Si or Ge but Si–O, and nothing tested HfO₂, ZrO₂, a low-k film or any III–V compound but AlN. In our own tests, three new searches in place of the one, with an earlier and less thorough way of following them up, moved 102 barriers by 4 kJ/mol (6%) on average, 13 of them by over 10, and by at most 26. Converging and vibrating the structures again in a triple-zeta basis on every atom moved 21 smaller cases' barriers by 1.2 kJ/mol (1.4%) on average, and by at most 4. The forces leave out the grid's response. Adding it, on a finer grid, moved 34 structures' free energies by 0.3 kJ/mol on average (0.4% of a typical barrier), and by at most 3.", "separate_reactants": {"about": "The zero of every level is the cluster alone at 1 mol/L, and the etchant together with its waters at 1 mol/L, each in the continuum.", "cluster": {"centre": "Ge2", "centre's_charge": 1.62, "centre's_neighbours": [{"atoms": "Ge2–O5", "group": "O(Ge), which leaves", "length_ang": 1.748, "bond_order": 0.82, "charge": -0.94, "hydrogen_bonds_accepted": 0}, {"atoms": "Ge2–O1", "group": "OH", "length_ang": 1.77, "bond_order": 0.79, "charge": -0.86, "hydrogen_bonds_accepted": 0, "angle_from_the_leaving_atom": 114}, {"atoms": "Ge2–O3", "group": "OH", "length_ang": 1.767, "bond_order": 0.79, "charge": -0.86, "hydrogen_bonds_accepted": 0, "angle_from_the_leaving_atom": 112}, {"atoms": "Ge2–Cl4", "group": "Cl", "length_ang": 2.179, "bond_order": 0.82, "charge": -0.36, "hydrogen_bonds_accepted": 0, "angle_from_the_leaving_atom": 109}], "highest_filled_eV": -10.974, "lowest_empty_eV": 0.401}, "etchant_with_its_waters": {"molecules": "H₂O₂ + 3 H₂O", "highest_filled_eV": -10.452}}, "mechanism": "associative: the centre takes a new group, and the bond breaks afterwards", "lowest_path_found": [{"point": "the reactants' complex", "molecules": "Ge₂H₅O₃Cl + H₂O₂ + 3 H₂O", "free_energy_at_25_C_kJ_per_mol": {"ωB97M-V": 17.6, "PBE0-D3(BJ)": 12.3, "r²SCAN-D4": 9.9, "LC-ωPBE-D3(BJ)": 19.3, "ωB97M-V in C-PCM": 18.7}, "energy_without_thermal_terms_by_ωB97M-V_kJ_per_mol": -47.2, "centre": "Ge2", "centre's_charge": 1.6, "centre's_neighbours": [{"atoms": "Ge2–O5", "group": "O(Ge), which leaves", "length_ang": 1.757, "bond_order": 0.79, "charge": -0.91, "hydrogen_bonds_accepted": 1}, {"atoms": "Ge2–O1", "group": "OH", "length_ang": 1.773, "bond_order": 0.77, "charge": -0.84, "hydrogen_bonds_accepted": 1, "angle_from_the_leaving_atom": 108}, {"atoms": "Ge2–O3", "group": "OH", "length_ang": 1.761, "bond_order": 0.82, "charge": -0.88, "hydrogen_bonds_accepted": 0, "angle_from_the_leaving_atom": 110}, {"atoms": "Ge2–Cl4", "group": "Cl", "length_ang": 2.173, "bond_order": 0.84, "charge": -0.34, "hydrogen_bonds_accepted": 0, "angle_from_the_leaving_atom": 108}]}, {"point": "saddle 1", "what": "Between the two ends of its descents, Ge2–O7 forms and H12 moves from O7 to O9.", "unstable_mode_per_cm": "535i", "that_mode_mostly_changes": ["O7–H12", "O9–H12"], "free_energy_at_25_C_kJ_per_mol": {"ωB97M-V": 42.5, "PBE0-D3(BJ)": 41.2, "r²SCAN-D4": 25.6, "LC-ωPBE-D3(BJ)": 46.1, "ωB97M-V in C-PCM": 45.4}, "energy_without_thermal_terms_by_ωB97M-V_kJ_per_mol": -19.6, "centre": "Ge2", "centre's_charge": 1.59, "centre's_neighbours": [{"atoms": "Ge2–O5", "group": "O(Ge), which leaves", "length_ang": 1.794, "bond_order": 0.72, "charge": -0.91, "hydrogen_bonds_accepted": 2}, {"atoms": "Ge2–O1", "group": "OH", "length_ang": 1.791, "bond_order": 0.75, "charge": -0.87, "hydrogen_bonds_accepted": 0, "angle_from_the_leaving_atom": 117}, {"atoms": "Ge2–O3", "group": "OH", "length_ang": 1.803, "bond_order": 0.72, "charge": -0.83, "hydrogen_bonds_accepted": 1, "angle_from_the_leaving_atom": 123}, {"atoms": "Ge2–Cl4", "group": "Cl", "length_ang": 2.271, "bond_order": 0.69, "charge": -0.45, "hydrogen_bonds_accepted": 0, "angle_from_the_leaving_atom": 96}, {"atoms": "Ge2–O7", "group": "OH(O)", "length_ang": 2.076, "bond_order": 0.36, "charge": -0.43, "hydrogen_bonds_accepted": 0, "angle_from_the_leaving_atom": 84}], "other_changing_bonds": [{"atoms": "O7–H12", "length_ang": 1.211, "bond_order": 0.42}, {"atoms": "O9–H12", "length_ang": 1.213, "bond_order": 0.42}]}, {"point": "intermediate 1", "what": "an adduct", "molecules": "Ge₂H₆O₅Cl⁻ + H₃O⁺ + 2 H₂O", "free_energy_at_25_C_kJ_per_mol": {"ωB97M-V": 38.1, "PBE0-D3(BJ)": 36.1, "r²SCAN-D4": 22.1, "LC-ωPBE-D3(BJ)": 42.8, "ωB97M-V in C-PCM": 35.1}, "energy_without_thermal_terms_by_ωB97M-V_kJ_per_mol": -28.4, "centre": "Ge2", "centre's_charge": 1.61, "centre's_neighbours": [{"atoms": "Ge2–O5", "group": "O(Ge), which leaves", "length_ang": 1.785, "bond_order": 0.73, "charge": -0.91, "hydrogen_bonds_accepted": 1}, {"atoms": "Ge2–O1", "group": "OH", "length_ang": 1.798, "bond_order": 0.75, "charge": -0.87, "hydrogen_bonds_accepted": 0, "angle_from_the_leaving_atom": 119}, {"atoms": "Ge2–O3", "group": "OH", "length_ang": 1.809, "bond_order": 0.71, "charge": -0.83, "hydrogen_bonds_accepted": 1, "angle_from_the_leaving_atom": 118}, {"atoms": "Ge2–Cl4", "group": "Cl", "length_ang": 2.417, "bond_order": 0.53, "charge": -0.55, "hydrogen_bonds_accepted": 0, "angle_from_the_leaving_atom": 93}, {"atoms": "Ge2–O7", "group": "O(O)", "length_ang": 1.924, "bond_order": 0.5, "charge": -0.48, "hydrogen_bonds_accepted": 1, "angle_from_the_leaving_atom": 94}]}, {"point": "saddle 2", "what": "Between the two ends of its descents, H24 moves from O11 to O5.", "unstable_mode_per_cm": "477i", "that_mode_mostly_changes": ["O11–H24", "O5–H24"], "free_energy_at_25_C_kJ_per_mol": {"ωB97M-V": 41.7, "PBE0-D3(BJ)": 38.2, "r²SCAN-D4": 23.0, "LC-ωPBE-D3(BJ)": 46.6, "ωB97M-V in C-PCM": 39.5}, "energy_without_thermal_terms_by_ωB97M-V_kJ_per_mol": -18.6, "centre": "Ge2", "centre's_charge": 1.59, "centre's_neighbours": [{"atoms": "Ge2–O5", "group": "OH(Ge), which leaves", "length_ang": 1.91, "bond_order": 0.51, "charge": -0.82, "hydrogen_bonds_accepted": 1}, {"atoms": "Ge2–O1", "group": "OH", "length_ang": 1.802, "bond_order": 0.72, "charge": -0.83, "hydrogen_bonds_accepted": 1, "angle_from_the_leaving_atom": 91}, {"atoms": "Ge2–O3", "group": "OH", "length_ang": 1.793, "bond_order": 0.74, "charge": -0.86, "hydrogen_bonds_accepted": 0, "angle_from_the_leaving_atom": 89}, {"atoms": "Ge2–Cl4", "group": "Cl", "length_ang": 2.341, "bond_order": 0.62, "charge": -0.49, "hydrogen_bonds_accepted": 0, "angle_from_the_leaving_atom": 175}, {"atoms": "Ge2–O8", "group": "O(O)", "length_ang": 1.853, "bond_order": 0.66, "charge": -0.51, "hydrogen_bonds_accepted": 0, "angle_from_the_leaving_atom": 92}], "other_changing_bonds": [{"atoms": "O5–H24", "length_ang": 1.165, "bond_order": 0.46}, {"atoms": "O11–H24", "length_ang": 1.259, "bond_order": 0.37}]}, {"point": "intermediate 2", "what": "an adduct", "molecules": "Ge₂H₇O₅Cl + 3 H₂O", "free_energy_at_25_C_kJ_per_mol": {"ωB97M-V": 32.8, "PBE0-D3(BJ)": 37.2, "r²SCAN-D4": 22.5, "LC-ωPBE-D3(BJ)": 41.9, "ωB97M-V in C-PCM": 27.6}, "energy_without_thermal_terms_by_ωB97M-V_kJ_per_mol": -33.8, "centre": "Ge2", "centre's_charge": 1.59, "centre's_neighbours": [{"atoms": "Ge2–O5", "group": "OH(Ge), which leaves", "length_ang": 1.929, "bond_order": 0.48, "charge": -0.78, "hydrogen_bonds_accepted": 0}, {"atoms": "Ge2–O1", "group": "OH", "length_ang": 1.794, "bond_order": 0.75, "charge": -0.87, "hydrogen_bonds_accepted": 0, "angle_from_the_leaving_atom": 87}, {"atoms": "Ge2–O3", "group": "OH", "length_ang": 1.792, "bond_order": 0.75, "charge": -0.86, "hydrogen_bonds_accepted": 0, "angle_from_the_leaving_atom": 87}, {"atoms": "Ge2–Cl4", "group": "Cl", "length_ang": 2.34, "bond_order": 0.61, "charge": -0.5, "hydrogen_bonds_accepted": 0, "angle_from_the_leaving_atom": 179}, {"atoms": "Ge2–O8", "group": "O(O)", "length_ang": 1.856, "bond_order": 0.65, "charge": -0.5, "hydrogen_bonds_accepted": 1, "angle_from_the_leaving_atom": 95}]}, {"point": "saddle 3", "what": "Between the two ends of its descents, Ge2–O5 breaks.", "unstable_mode_per_cm": "66i", "that_mode_mostly_changes": ["Ge2–O5"], "free_energy_at_25_C_kJ_per_mol": {"ωB97M-V": 48.8, "PBE0-D3(BJ)": 51.8, "r²SCAN-D4": 43.1, "LC-ωPBE-D3(BJ)": 55.7, "ωB97M-V in C-PCM": 42.3}, "energy_without_thermal_terms_by_ωB97M-V_kJ_per_mol": -8.4, "centre": "Ge2", "centre's_charge": 1.59, "centre's_neighbours": [{"atoms": "Ge2–O5", "group": "OH(Ge), which leaves", "length_ang": 2.545, "bond_order": 0.15, "charge": -0.84, "hydrogen_bonds_accepted": 0}, {"atoms": "Ge2–O1", "group": "OH", "length_ang": 1.761, "bond_order": 0.82, "charge": -0.86, "hydrogen_bonds_accepted": 0, "angle_from_the_leaving_atom": 84}, {"atoms": "Ge2–O3", "group": "OH", "length_ang": 1.781, "bond_order": 0.76, "charge": -0.82, "hydrogen_bonds_accepted": 1, "angle_from_the_leaving_atom": 74}, {"atoms": "Ge2–Cl4", "group": "Cl", "length_ang": 2.173, "bond_order": 0.83, "charge": -0.33, "hydrogen_bonds_accepted": 0, "angle_from_the_leaving_atom": 84}, {"atoms": "Ge2–O8", "group": "O(O)", "length_ang": 1.827, "bond_order": 0.67, "charge": -0.54, "hydrogen_bonds_accepted": 0, "angle_from_the_leaving_atom": 174}]}, {"point": "the products' complex", "molecules": "GeH₃O₄Cl + GeH₄O + 3 H₂O", "free_energy_at_25_C_kJ_per_mol": {"ωB97M-V": 42.2, "PBE0-D3(BJ)": 35.9, "r²SCAN-D4": 30.5, "LC-ωPBE-D3(BJ)": 45.8, "ωB97M-V in C-PCM": 42.1}, "energy_without_thermal_terms_by_ωB97M-V_kJ_per_mol": -19.2, "centre": "Ge2", "centre's_charge": 1.6, "centre's_neighbours": [{"atoms": "Ge2–O5", "group": "OH(Ge), which leaves", "length_ang": 3.626, "bond_order": 0, "charge": -0.81, "hydrogen_bonds_accepted": 2}, {"atoms": "Ge2–O1", "group": "OH", "length_ang": 1.754, "bond_order": 0.84, "charge": -0.88, "hydrogen_bonds_accepted": 0}, {"atoms": "Ge2–O3", "group": "OH", "length_ang": 1.761, "bond_order": 0.81, "charge": -0.88, "hydrogen_bonds_accepted": 0}, {"atoms": "Ge2–Cl4", "group": "Cl", "length_ang": 2.16, "bond_order": 0.88, "charge": -0.34, "hydrogen_bonds_accepted": 0}, {"atoms": "Ge2–O8", "group": "O(O)", "length_ang": 1.824, "bond_order": 0.68, "charge": -0.53, "hydrogen_bonds_accepted": 0}]}], "barrier": {"at_25_C_kJ_per_mol": {"ωB97M-V": 48.8, "PBE0-D3(BJ)": 51.8, "r²SCAN-D4": 43.1, "LC-ωPBE-D3(BJ)": 55.7, "ωB97M-V in C-PCM": 45.4}, "range_over_the_methods_kJ_per_mol": 12.6, "that_range_as_percent_of_ωB97M-V's_barrier": 26, "by_ωB97M-V_it_runs": "from the separate reactants to saddle 3", "its_parts_by_ωB97M-V_kJ_per_mol": {"energy_in_a_vacuum": -36.7, "the_continuum": 28.3, "zero_point_energy": 4.2, "thermal_enthalpy": -0.2, "minus_T_times_entropy": 53.2}, "the_same_rise_by_the_structures'_B3LYP-D4_kJ_per_mol": 46.0}, "rates": [{"celsius": 25, "barrier_by_ωB97M-V_kJ_per_mol": 48.8, "log10_of_the_rate_per_second_with_1_mol_per_L_of_etchant": {"ωB97M-V": 4.3, "PBE0-D3(BJ)": 3.7, "r²SCAN-D4": 5.2, "LC-ωPBE-D3(BJ)": 3.0, "ωB97M-V in C-PCM": 4.8}, "log10_of_the_dilute_rate_constant_from_the_separate_reactants_by_ωB97M-V_L_per_mol_s": 4.3}, {"celsius": 80, "barrier_by_ωB97M-V_kJ_per_mol": 59.1, "log10_of_the_rate_per_second_with_1_mol_per_L_of_etchant": {"ωB97M-V": 4.1, "PBE0-D3(BJ)": 3.7, "r²SCAN-D4": 5.0, "LC-ωPBE-D3(BJ)": 3.1, "ωB97M-V in C-PCM": 4.4}}], "other_minima": [{"point": "intermediate 3", "what": "an adduct", "molecules": "Ge₂H₇O₄Cl + H₂O₂ + 2 H₂O", "free_energy_at_25_C_kJ_per_mol": {"ωB97M-V": 18.7, "PBE0-D3(BJ)": 19.3, "r²SCAN-D4": 10.5, "LC-ωPBE-D3(BJ)": 22.7, "ωB97M-V in C-PCM": 18.9}, "energy_without_thermal_terms_by_ωB97M-V_kJ_per_mol": -49.6, "centre": "Ge2", "centre's_charge": 1.61, "centre's_neighbours": [{"atoms": "Ge2–O5", "group": "O(Ge), which leaves", "length_ang": 1.779, "bond_order": 0.74, "charge": -0.91, "hydrogen_bonds_accepted": 1}, {"atoms": "Ge2–O1", "group": "OH₂", "length_ang": 1.999, "bond_order": 0.41, "charge": -0.69, "hydrogen_bonds_accepted": 0, "angle_from_the_leaving_atom": 90}, {"atoms": "Ge2–O3", "group": "OH", "length_ang": 1.791, "bond_order": 0.75, "charge": -0.86, "hydrogen_bonds_accepted": 0, "angle_from_the_leaving_atom": 119}, {"atoms": "Ge2–Cl4", "group": "Cl", "length_ang": 2.344, "bond_order": 0.61, "charge": -0.5, "hydrogen_bonds_accepted": 0, "angle_from_the_leaving_atom": 95}, {"atoms": "Ge2–O10", "group": "OH", "length_ang": 1.802, "bond_order": 0.72, "charge": -0.82, "hydrogen_bonds_accepted": 1, "angle_from_the_leaving_atom": 117}], "imaginary_modes_counted_as_real_per_cm": ["100i"]}], "net_reaction": {"about": "That bond's reaction with the neutral reagent, between separate molecules in the continuum with no explicit water, each at 1 mol/L but for water, which is pure. Against eight measured equilibria, ωB97M-V's net reactions are 28 kJ/mol (109%) too favourable for the four in which HF replaces a borate's OH, and 6 (47%) off on average for the rest.", "smiles": "OO + [OH][Ge]([OH])([Cl])[O][GeH3] >> O[O][Ge]([OH])([OH])[Cl] + [OH][GeH3]", "free_energy_at_25_C_kJ_per_mol": {"ωB97M-V": 22.4, "PBE0-D3(BJ)": 22.6, "r²SCAN-D4": 17.6, "LC-ωPBE-D3(BJ)": 25.8, "CCSD(T)": 22.9, "ωB97M-V in C-PCM": 22.8}, "energy_without_thermal_terms_by_ωB97M-V_kJ_per_mol": 26.3}, "other_saddles_or_held_points": {"about": "These are the structures' own B3LYP-D4 energies, with no thermal terms, above the reactants' complex. None is on the paths above.", "list": [{"between": ["the reactants' complex", "intermediate 3"], "is_a_saddle": true, "energy_kJ_per_mol": 21.5, "changing_bonds_ang": ["Ge–O 2.49"]}, {"between": ["intermediate 3", "an adduct"], "is_a_saddle": true, "energy_kJ_per_mol": 57.4, "changing_bonds_ang": ["O–H 1.17", "O–H 1.25", "O–H 1.02", "O–H 1.57"]}, {"between": ["the products' complex", "an adduct"], "is_a_saddle": true, "energy_kJ_per_mol": 70.1, "changing_bonds_ang": ["Ge–O 2.59"]}, {"between": ["an adduct", "an adduct"], "is_a_saddle": true, "energy_kJ_per_mol": 75.0, "changing_bonds_ang": ["O–H 1.54", "Ge–O 1.96", "O–H 1.52", "O–H 1.03", "O–H 1.19", "O–H 1.03", "O–H 1.22"]}]}, "starts_in_the_search": 10249, "doubts": ["Some of these results are doubtful; see the notes after them."], "series": ["Ge–OGeH₃, with OH or Cl on the centre, in which what changes is the number of Cl groups on the centre", "GeCl(OH)₂–OGeH₃ with each etchant"], "structures_ang": {"the separate cluster": ["O -0.994 -0.337 2.290", "Ge -0.953 -0.440 0.524", "O -1.861 -1.930 0.244", "Cl -1.999 1.265 -0.340", "O 0.660 -0.528 -0.144", "Ge 1.703 0.729 -0.987", "H -0.511 0.433 2.636", "H -1.885 -2.186 -0.693", "H 1.731 1.970 -0.084", "H 1.052 1.004 -2.349", "H 3.057 0.020 -1.094"], "the reactants' complex": ["O 0.342 1.118 -1.049", "Ge -0.316 -0.495 -1.378", "O 0.793 -1.794 -0.947", "Cl -0.753 -0.696 -3.497", "O -1.820 -0.655 -0.484", "Ge -3.536 -0.130 -0.907", "O 0.847 0.594 2.241", "O 0.366 1.792 1.602", "O -1.314 -0.946 2.202", "O 2.984 1.101 -1.411", "O 2.670 -0.676 0.652", "H 1.317 1.184 -1.273", "H 1.522 -1.466 -0.353", "H -4.228 -0.130 0.459", "H -4.082 -1.190 -1.871", "H -3.430 1.260 -1.546", "H -1.571 -0.873 1.252", "H 0.360 1.550 0.638", "H 3.086 0.492 -0.642", "H -2.060 -0.570 2.695", "H 3.422 1.925 -1.147", "H 0.027 0.015 2.287", "H 2.075 -0.215 1.297", "H 3.298 -1.194 1.178"], "saddle 1": ["O -2.880 -1.075 -0.574", "Ge -1.355 -0.763 0.313", "O -0.367 -2.171 0.855", "Cl -2.380 -0.593 2.334", "O -0.731 0.918 0.281", "Ge -1.592 2.434 0.871", "O -0.293 -0.970 -1.458", "O -0.529 0.143 -2.342", "O 2.107 -0.864 -1.147", "O 1.919 1.586 -0.180", "O 2.377 -2.035 1.246", "H 0.909 -0.965 -1.306", "H -0.141 -2.744 0.102", "H -3.090 2.253 0.602", "H -1.263 2.601 2.359", "H -0.953 3.522 -0.001", "H 1.399 -2.027 1.353", "H -0.532 0.895 -1.708", "H 2.312 -1.352 -0.298", "H -2.702 -1.211 -1.519", "H 0.972 1.388 0.012", "H 2.199 0.101 -0.888", "H 2.712 -1.399 1.897", "H 1.901 2.329 -0.804"], "intermediate 1": ["O -2.729 -0.844 -0.817", "Ge -1.229 -0.531 0.123", "O -0.257 -1.853 0.884", "Cl -2.535 -0.396 2.152", "O -0.651 1.151 0.283", "Ge -1.624 2.639 0.725", "O -0.177 -0.879 -1.450", "O -0.512 0.056 -2.497", "O 2.327 -0.590 -1.143", "O 1.987 1.662 0.001", "O 2.440 -2.274 0.790", "H 1.322 -0.740 -1.338", "H -0.598 -2.035 1.775", "H -3.071 2.407 0.273", "H -1.497 2.845 2.240", "H -0.923 3.748 -0.073", "H 1.456 -2.223 0.885", "H -1.106 -0.472 -3.060", "H 2.522 -1.277 -0.410", "H -3.505 -0.771 -0.239", "H 2.384 1.726 0.884", "H 2.326 0.330 -0.678", "H 2.632 -3.189 0.534", "H 1.016 1.510 0.157"], "saddle 2": ["O 1.182 0.757 -1.293", "Ge 1.134 1.079 0.479", "O 0.501 2.644 1.081", "Cl 3.352 1.827 0.494", "O -0.639 0.376 0.583", "Ge -2.170 1.299 1.107", "O 0.817 -1.177 2.161", "O 1.764 -0.190 1.675", "O 0.819 -3.120 0.156", "O -0.486 -0.449 -3.091", "O -1.166 -1.572 -0.761", "H 2.056 0.972 -1.658", "H 1.213 3.289 1.214", "H -2.335 2.474 0.141", "H -1.940 1.704 2.563", "H -3.249 0.223 0.937", "H -1.153 0.167 -3.432", "H -0.057 -0.785 1.934", "H 0.947 -2.511 0.919", "H 1.633 -3.047 -0.366", "H -0.445 -2.225 -0.538", "H 0.117 0.099 -2.535", "H -1.006 -1.277 -1.700", "H -0.889 -0.556 -0.071"], "intermediate 2": ["O -0.374 -1.686 1.464", "Ge 0.188 -1.601 -0.238", "O 1.568 -2.584 -0.822", "Cl -1.415 -3.138 -0.974", "O 1.491 -0.308 0.357", "Ge 2.922 0.385 -0.633", "O -0.042 0.858 -1.588", "O -0.652 -0.436 -1.414", "O 0.559 1.441 1.988", "O -3.214 0.256 -0.447", "O -1.468 2.172 0.349", "H -1.139 -2.278 1.538", "H 1.257 -3.357 -1.321", "H 4.157 -0.221 0.044", "H 2.793 1.896 -0.439", "H 2.707 -0.101 -2.062", "H -0.506 1.413 -0.907", "H -2.415 -0.136 -0.860", "H 0.229 1.028 2.801", "H 1.123 0.370 1.034", "H -2.250 1.584 0.204", "H -3.501 -0.396 0.210", "H -0.245 1.758 1.505", "H -1.774 3.081 0.210"], "saddle 3": ["O 2.206 0.647 -0.167", "Ge 0.479 0.647 -0.511", "O -0.670 0.190 0.770", "Cl -0.086 0.143 -2.548", "O 0.678 -1.875 -0.230", "Ge -0.136 -3.215 -1.178", "O 0.424 3.085 0.586", "O 0.145 2.435 -0.685", "O -2.064 3.660 1.361", "O 3.328 -1.803 0.445", "O -3.209 1.257 0.745", "H 2.611 -0.225 0.055", "H -0.559 -0.768 0.922", "H -1.588 -2.744 -1.283", "H 0.558 -3.323 -2.544", "H 0.021 -4.498 -0.346", "H -0.501 3.321 0.893", "H -2.440 4.369 0.816", "H 4.037 -2.130 -0.131", "H 1.606 -2.082 0.022", "H -2.342 0.791 0.697", "H 3.641 -1.946 1.353", "H -3.567 1.218 -0.155", "H -2.571 2.845 1.115"], "the products' complex": ["O 2.135 -0.508 2.003", "Ge 2.141 1.023 1.148", "O 0.626 1.919 1.083", "Cl 3.536 2.297 2.194", "O -1.034 0.629 -0.559", "Ge -2.108 1.628 -1.665", "O 3.107 -0.485 -0.906", "O 2.729 0.870 -0.572", "O 0.634 -1.272 -1.514", "O 0.339 -2.227 1.082", "O -2.158 -0.957 1.381", "H 1.440 -1.154 1.659", "H -0.015 1.477 0.452", "H -2.962 2.539 -0.771", "H -1.098 2.399 -2.520", "H -2.960 0.645 -2.482", "H -0.549 -1.855 1.276", "H 2.234 -0.853 -1.225", "H 0.003 -0.537 -1.290", "H 0.363 -1.620 -2.377", "H -2.346 -0.489 2.210", "H 0.444 -2.089 0.115", "H -2.961 -1.467 1.189", "H -1.542 0.084 0.090"], "intermediate 3": ["O -0.877 -0.264 1.433", "Ge 0.480 1.072 0.828", "O -0.702 2.288 1.403", "Cl 2.100 2.694 0.336", "O 0.351 0.463 -0.839", "Ge 0.220 1.432 -2.389", "O 1.590 -2.528 1.920", "O 0.280 -2.681 1.337", "O -2.889 -0.247 -0.260", "O 1.595 0.195 1.939", "O 0.757 -2.204 -1.211", "H -0.524 -1.198 1.448", "H -0.363 3.186 1.258", "H 1.638 1.588 -2.954", "H -0.436 2.774 -2.041", "H -0.670 0.542 -3.268", "H 0.463 -2.631 0.347", "H 1.684 -1.540 1.973", "H -2.542 0.146 -1.078", "H -1.678 -0.265 0.821", "H 2.477 0.602 1.938", "H -3.618 0.337 0.004", "H 0.072 -2.532 -1.813", "H 0.592 -1.231 -1.131"]}, "notes_on_the_results": {"doubts": ["For intermediate 3: a further imaginary mode of 100i cm⁻¹ remained, though it was pushed along that mode and relaxed again."]}, "run_times": ["search by a learned potential (OrbMol-v2) plus a model of solvation (24 atoms): 657 s on 32 vCPUs (AMD EPYC).", "convergence of saddles, with the descents to their ends, by B3LYP-D4 in C-PCM water, in PySCF, 8 runs (24 atoms): 415 to 906 s each on 8 vCPUs (AMD EPYC, Intel Xeon).", "relaxation of the lowest candidates by B3LYP-D4 in C-PCM water, in PySCF, 6 runs (24 atoms): 153 to 597 s each on 8 vCPUs (AMD EPYC, Intel Xeon).", "vibrations by B3LYP-D4 in C-PCM water, in PySCF, 9 runs (11 to 24 atoms): 120 to 1,153 s each on 16 vCPUs (AMD EPYC, Intel Xeon).", "def2-TZVPD single points in PySCF, in four functionals in SMD water, and in ωB97M-V also in C-PCM and a vacuum, 18 runs (4 to 24 atoms): 22 to 1,470 s each on 4 vCPUs (AMD EPYC, Intel Xeon).", "search by a learned potential (OrbMol-v2) plus a model of solvation, 2 runs (11 to 13 atoms): 62 to 121 s each on 16 vCPUs (AMD EPYC).", "relaxation of the lowest candidates by B3LYP-D4 in C-PCM water, in PySCF, 5 runs (4 to 13 atoms): 19 to 314 s each on 4 vCPUs (AMD EPYC, Intel Xeon).", "vibrations by B3LYP-D4 in C-PCM water, in PySCF, 4 runs (4 to 13 atoms): 13 to 184 s each on 4 vCPUs (AMD EPYC, Intel Xeon).", "search by a learned potential (OrbMol-v2) plus a model of solvation, 3 runs (4 to 9 atoms): 14 to 75 s each on 4 vCPUs (AMD EPYC)."]}